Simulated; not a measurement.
{"formula": "V3Ni7", "space_group": "C2/m", "property": "plasma frequency and Fermi velocity", "method": {"name": "r²SCAN", "program": "The DFT code and BoltzTraP2 26.3.1", "known_error": "In our tests on 28 metals, its plasma frequencies missed the measured ones by 13% in the median and were mostly too high, most of all in the magnets Fe and FeSn, at 1.7 and 2.6 times the measured."}, "notes": ["BoltzTraP2 interpolated the bands from 1403 irreducible k-points. The sums over the Fermi surface are at 300 K, without spin–orbit coupling. The plasma frequency is Drude's, unscreened. All electrons are taken to have one mean free path λ, which isn't calculated. Correlations that make electrons heavier are left out.", "These are the figures of the magnetic order that is given, and can change much with that order.", "The remaining notes are on the crystal's structure and ground state.", "r²SCAN can give a metal moments that are too large, or that the real one lacks, and can choose the wrong order."], "structure": {"cell": {"a": 12.798, "b": 3.506, "c": 5.043, "beta": 100.59}, "sites": [["V", "2a", 0, 0, 0], ["V", "4i", 0.2013, 0, 0.6131], ["Ni", "2c", 0, 0, 0.5], ["Ni", "4i", 0.1976, 0, 0.1001], ["Ni", "4i", 0.4027, 0, 0.7026], ["Ni", "4i", 0.4026, 0, 0.2022]], "relaxed_in": "r²SCAN", "starting_structure": "a calculated one from the Alexandria database"}, "values": {"plasma_frequency_eV": 2.3, "rms_fermi_velocity_1e5_m_per_s": 1.9, "resistivity_times_mean_free_path_1e-16_ohm_m2": 20.4, "lowest_plasma_frequency_eV": 1.47, "highest_plasma_frequency_eV": 2.77, "resistivity_times_mean_free_path_along_best_axis_1e-16_ohm_m2": 15.7, "resistivity_times_mean_free_path_along_worst_axis_1e-16_ohm_m2": 40.4, "spin_polarisation_of_current_percent": 8}, "ground_state": {"method": "r²SCAN", "program": "dft", "energy_above_hull_meV_per_atom": 58, "magnetic_order": "ferromagnetic"}, "notes_on_the_results": {"notes": ["The plasma frequency is 2.77 eV along c, 2.44 along b and 1.47 normal to the bc plane, with a root mean square of 2.30.", "The resistivity times λ is 15.7 × 10⁻¹⁶ Ω m² along c, 17.1 along b and 40.4 normal to the bc plane, with a harmonic mean of 20.4.", "The mean plasma frequency is 1.68 eV for the majority spin and 1.56 eV for the minority spin, which add in squares. In these sums the two spins have 0.39 and 0.23 states per eV and atom, with root-mean-square velocities of 1.76 and 2.11 × 10⁵ m/s. With one relaxation time, the current's spin polarisation is 8%, in favour of the majority spin."]}, "run_times": {"this_property": ["r²SCAN single point with band energies, 9 runs (10 atoms, 864 k-points, spin-polarised): from 20 s (bands at 351 k-points) to 70 s (bands at 350 k-points) on 16 vCPUs, summing to 6.8 min.", "BoltzTraP2, band interpolation and Boltzmann transport, 3 runs (10 atoms): from 10 s (15 bands, 205 irreducible k-points) to 15 s (17 bands, 1,403 irreducible k-points) on 4 vCPUs (AMD EPYC), summing to 35 s.", "Together these used 1.8 vCPU-hours."]}}